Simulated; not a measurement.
{"formula": "Ti2AlC", "space_group": "P6_3/mmc", "property": "core-level binding energy in X-ray photoemission", "of": {"line": "C 1s"}, "method": {"name": "HSE06 without the valence electrons' spin–orbit coupling, with a core electron lifted to the Fermi level on one atom in a supercell of 72 atoms, and the valence electrons relaxed (ΔSCF)", "program": "dft", "known_error": "In our tests without moments, this calculation in HSE06 missed 25 measured lines of B to Ti by 0.45 eV on average, mostly on the low side."}, "notes": ["The energies are the calculation's own, with no measured line to set their scale. In the supercell, the DFT code's search for a lower state of the electrons was off. Satellites, vibrations and surfaces are left out."], "structure": {"cell": {"a": 3.055, "c": 13.717}, "sites": [["Ti", "4f", "1/3", "2/3", 0.5834], ["Al", "2c", "1/3", "2/3", 0.25], ["C", "2a", 0, 0, 0]], "relaxed_in": "r²SCAN", "starting_structure": "a calculated one from the Materials Project"}, "values": {"binding_energy_from_the_fermi_level_eV": 281.43, "counted_from": "the Fermi level"}, "ground_state": {"method": "r²SCAN", "program": "dft", "energy_above_hull_meV_per_atom": 0, "magnetic_order": "none"}, "notes_on_the_results": {"notes": ["The same calculation in plain r²SCAN gives 281.63 eV. Part of that difference is the core's own, and alike in all of the element's crystals."]}, "run_times": {"this_property": ["HSE06 single point (8 atoms, 432 k-points): 61 s on 16 vCPUs (AMD EPYC).", "HSE06 ΔSCF core-level binding energy from a ground state and a spin-polarised core-hole run (72 atoms, 48 k-points): 42 min on 32 vCPUs (Intel Xeon).", "r²SCAN single point (8 atoms, 432 k-points): 14 s on 4 vCPUs (Intel Xeon).", "r²SCAN ΔSCF core-level binding energy from a ground state and a spin-polarised core-hole run (72 atoms, 48 k-points): 1.7 min on 16 vCPUs (AMD EPYC).", "Together these used 23 vCPU-hours."]}}